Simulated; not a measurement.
{"formula": "V3C2P", "space_group": "P6_3/mmc", "property": "electric field gradients and quadrupole couplings", "method": {"name": "r²SCAN", "program": "dft", "known_error": "In our tests on 74 crystals, 83 quadrupole couplings of various elements lay typically 10% from the measured ones, and within 25% four times in five, though small ones can be far off."}, "notes": ["The gradients are for atoms at rest. Vzz is the tensor's principal value of largest size. A coupling is the size of eQVzz/h, for the isotope's tabulated quadrupole moment Q (Stone, IAEA, INDC(NDS)-0833, 2021). A site's number counts its element's sites in the structure's order."], "caution": "Some of these results are doubtful; see the notes after them.", "structure": {"cell": {"a": 3.022, "c": 15.647}, "sites": [["V", "2a", 0, 0, 0], ["V", "4f", "1/3", "2/3", 0.1429], ["C", "4f", "1/3", "2/3", 0.5763], ["P", "2b", 0, 0, 0.25]], "relaxed_in": "r²SCAN", "starting_structure": "a calculated one from the Open Quantum Materials Database"}, "values": {"sites": {"V1": {"Vzz_1e21_V_per_m2": 0.49, "asymmetry": 0.0, "Vzz_axis": "along c", "isotope": "51V", "quadrupole_coupling_size_MHz": 0.616, "highest_NQR_line_MHz": 0.132}, "V2": {"Vzz_1e21_V_per_m2": 1.42, "asymmetry": 0.0, "Vzz_axis": "along c", "isotope": "51V", "quadrupole_coupling_size_MHz": 1.79, "highest_NQR_line_MHz": 0.383}, "C": {"Vzz_1e21_V_per_m2": 0.49, "asymmetry": 0.0}, "P": {"Vzz_1e21_V_per_m2": -3.98, "asymmetry": 0.0}}}, "ground_state": {"method": "r²SCAN", "program": "dft", "energy_above_hull_meV_per_atom": 60, "magnetic_order": "none"}, "notes_on_the_results": {"notes": ["By Löwdin's projections, V1's d orbitals hold 3.79 electrons, and dxy + dx²−y² − (dxz + dyz)/2 − dz² is +0.07, with z along the axis of Vzz; V2's d orbitals hold 3.94 electrons, and dxy + dx²−y² − (dxz + dyz)/2 − dz² is +0.05, with z along the axis of Vzz. These counts move charge from anions to cations, so they compare only between sites with like neighbours, and to about 0.03 electron. A positive imbalance makes Vzz more positive, but uneven p orbitals, which aren't counted, often outweigh it.", "At C and P, a coarser mesh of k-points may change the gradient by up to a quarter, or by 0.04 × 10²¹ V/m² where it is small."]}, "run_times": {"this_property": ["r²SCAN single point with electric field gradients, 2 runs (12 atoms): 20 s (1,024 k-points) and 30 s (1,764 k-points) on 4 vCPUs (Intel Xeon).", "r²SCAN single point (12 atoms, 1,024 k-points): 35 s on 4 vCPUs (Intel Xeon).", "Together these used 5.7 vCPU-minutes."]}}